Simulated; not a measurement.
{"formula": "C14H11F6N2OP", "space_group": "P-1", "property": "band gap", "method": {"name": "HSE06, without phonons or spin–orbit coupling, but for the values that name the coupling", "program": "dft", "known_error": ""}, "notes": ["HSE06's band edges were sought on its k-mesh, at points where the ground state's bands lie at or near their edges, and where its own levels pointed to a narrower gap. So a place that symmetry doesn't fix is usually taken from those bands, and is only rough.", "Coordinates of k are in the reciprocal axes of the conventional cell."], "values": {"band_gap_eV": 2.85, "gap_type": "indirect", "valence_top_at": "zone-boundary point k = (0.5, 0, 0)", "conduction_bottom_at": "zone-boundary point k = (0.5, 0, −0.5)", "least_direct_gap_eV": 2.91, "least_direct_gap_at": "near k = (0.5, 0, −0.39)", "band_gap_with_spin_orbit_eV": 2.85}, "structure": {"cell": {"a": 8.091, "b": 8.436, "c": 11.567, "alpha": 93.36, "beta": 110.82, "gamma": 106.87}, "sites": [["C", "2i", 0.0158, 0.2777, 0.2071], ["C", "2i", 0.1268, 0.2392, 0.3128], ["C", "2i", 0.146, 0.9287, 0.6554], ["C", "2i", 0.2627, 0.8764, 0.7647], ["C", "2i", 0.2794, 0.7176, 0.9283], ["C", "2i", 0.2803, 0.5764, 0.5737], ["C", "2i", 0.3316, 0.301, 0.3543], ["C", "2i", 0.361, 0.7118, 0.5259], ["C", "2i", 0.392, 0.4997, 0.6555], ["C", "2i", 0.4156, 0.4406, 0.3097], ["C", "2i", 0.4457, 0.2259, 0.4376], ["C", "2i", 0.4399, 0.138, 0.1008], ["C", "2i", 0.4557, 0.9238, 0.8013], ["C", "2i", 0.4688, 0.7578, 0.963], ["H", "2i", 0.0684, 0.3495, 0.1463], ["H", "2i", 0.1213, 0.1068, 0.4611], ["H", "2i", 0.1299, 0.5288, 0.5471], ["H", "2i", 0.201, 0.6393, 0.9743], ["H", "2i", 0.2739, 0.7696, 0.4604], ["H", "2i", 0.2902, 0.1054, 0.0736], ["H", "2i", 0.3285, 0.3918, 0.6904], ["H", "2i", 0.3313, 0.5061, 0.2505], ["H", "2i", 0.3853, 0.1184, 0.4739], ["H", "2i", 0.4541, 0.2921, 0.9596], ["H", "2i", 0.4808, 0.9941, 0.2508], ["P", "2i", 0.0011, 0.2464, 0.85], ["O", "2i", 0.217, 0.0266, 0.5978], ["N", "2i", 0.0434, 0.1414, 0.3808], ["N", "2i", 0.1763, 0.7736, 0.8286], ["F", "2i", 0.0731, 0.3663, 0.7618], ["F", "2i", 0.0707, 0.8712, 0.0607], ["F", "2i", 0.1247, 0.6396, 0.1375], ["F", "2i", 0.1287, 0.1345, 0.8389], ["F", "2i", 0.1757, 0.3664, 0.9742], ["F", "2i", 0.1726, 0.8749, 0.2722]], "relaxed_in": "r²SCAN+rVV10", "starting_structure": "a measured one from the Crystallography Open Database"}, "ground_state": {"method": "r²SCAN+rVV10", "program": "dft", "energy_above_hull_meV_per_atom": 190, "band_gap_eV": 2.27, "magnetic_order": "none"}, "notes_on_the_results": {"notes": ["At their nearest, the two edges' k-points lie 0.30 Å⁻¹ apart.", "Spin–orbit coupling doesn't change the gap in r²SCAN on this structure, and so is taken not to change HSE06's.", "The remaining notes are on the crystal's structure and ground state.", "Its volume ends 7% smaller than in the measured structure from which it began. The calculation leaves out thermal and zero-point expansion."]}, "run_times": {"this_property": ["HSE06 single point with band energies (70 atoms, 18 k-points, bands at 7 k-points): 70 s on 32 vCPUs (Intel Xeon).", "r²SCAN single point, 2 runs (70 atoms): 15 s (18 k-points) and 41 s (60 k-points) on 16 vCPUs (Intel Xeon).", "r²SCAN single point with band energies, 3 runs (70 atoms, 18 k-points): from 36 s (bands at 15 k-points) to 63 s (bands at 59 k-points) on 16 vCPUs (Intel Xeon), summing to 2.5 min.", "r²SCAN+SOC single point with band energies (70 atoms, 18 k-points, with a search for the band edges over many further k-points): 55 s on 16 vCPUs (Intel Xeon).", "Together these used 1.8 vCPU-hours.", "Of these, the runs added for a study of the band edges with spin–orbit coupling (methods run: r²SCAN, r²SCAN+SOC) used 69 vCPU-minutes.", "A calculation may also rest on runs that weren't added for it."]}}